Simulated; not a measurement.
{"film": "amorphous SiO₂", "guest": "In", "method": "Plane-wave PAW DFT in our DFT code, at Γ, in fixed periodic cells with one added atom of the guest. Many starts were proposed by a learned potential, and r²SCAN found every structure here, with a cutoff of 330 eV, coarse grids and a held total spin. Energies are single points at those structures, with a free spin and the program's search for lower electronic states, in r²SCAN, r²SCAN+rVV10 and PBEsol at 570 eV, and in HSE06 and DD-PBE0 at 510 eV. (The cutoffs are smooth, and the program's warnings quote their upper ends, 10% higher.) Another method may prefer another site, spin or path than r²SCAN's. DD-PBE0 is PBE0 with 1/ε∞ of exact exchange, here 0.47. A full shell with a wide gap was tested for a magnetic state only in r²SCAN. There is no spin–orbit coupling, and no thermal or zero-point term. A cell's highest filled and lowest empty Kohn–Sham levels are given where they lie at the guest, shifted for its images, which can put them outside the gap.", "cells": "The film is modelled by 6 periodic cells, with no surface, which were chosen from 12 for a low energy, a wide gap and few dangling bonds. First the learned potential PET-MAD-S 1.6 quenched them from the melt at a median rate of about 80 K/ps, with springs to keep hot anions from pairing. r²SCAN, in an earlier build of our DFT code, then aged each by keeping whichever of over 100 local disturbances lowered it, and r²SCAN+rVV10 relaxed it to zero stress. This record uses 4 of them.", "check_against_measurements": "We found no measured energy of solution or charge level to check these against. Ten ions' bonds in silica, two silicate glasses and As₂Se₃ were a mean of 3.7% from those in X-ray absorption, and mostly too long, which missed our mark of 3%. The measured ions have compensating charges nearby, which these lack, and six are in a glass of another composition.", "known_errors": "Cells scatter by a median 0.14 eV, and in 10 trials another seed's first search moved the stablest energy by a mean of 0.15 eV (each about 6% of a typical one), and at worst by 0.65 eV. In cells four times as large, 9 energies at charge +1 moved by a mean of 0.02 eV (about 1%), 16 at +2 by 0.10 eV (2%), and 10 at higher charges by 0.25 eV (5%), and at worst by 0.53 eV. About a tenth of charged sites have a potential that is centred away from the guest, and can be further off. VASP's r²SCAN, at the same structures, differed from 21 energies of solution by a mean of 0.04 eV (1.5%). A search twice as hard found a site over 0.1 eV lower for 16 of 81 charges, and ended that much higher for 3. Real films have rarer and deeper sites, and other defects, than a few small cells do, and their density may differ.", "film_alone": {"atoms_in_a_cell": {"O": 72, "Si": 36}, "density_g_per_cm3": 2.24, "r²SCAN_permittivity_at_Γ_as_a_median_of_three_cells": {"static": 3.82, "optical": 2.14}, "gap_at_Γ_eV": {"r²SCAN": 6.39, "r²SCAN+rVV10": 6.27, "PBEsol": 5.66, "HSE06": 7.5, "DD-PBE0": 10.58}}, "definitions": "An energy of solution is that of moving one atom from its own crystal (tetragonal In, relaxed in each semilocal method on a dense mesh), or from the vacuum, to the lowest site found in a cell. Any electrons go to or from the middle of that method's gap. A real contact sets another Fermi level, and each eV higher adds the charge × 1 eV, so a negative energy needn't mean that the metal dissolves. A charge is the whole cell's, and needn't be the guest's oxidation state. Its images are corrected by Kumagai and Oba's scheme. Charges from 0 to +3 were tried. A learned potential relaxed over 100 starts in a cell, in its voids and its bonds, and at each charge r²SCAN relaxed the lowest few and some others. The guest replaces no atom, so a slow reaction with the film could end lower. A charge has values only if r²SCAN leaves no loose electron, hole or spin in the film in at least half of the cells, though the film's own bonds may take up or give a pair of electrons. A level under 0 or over the gap lies in a band. Two of the film's atoms count as bonded up to 0.33 Å over their covalent radii's sum, unless both are Si, Ge, B or P and they share two or more N, O or C neighbours. A bond is listed as broken or made only if their distance also changes by over 0.5 Å, and a metal's contacts with metals, Si or Ge aren't listed.", "stablest_charge_at_mid-gap": {"r²SCAN": "+1", "r²SCAN+rVV10": "+1", "PBEsol": "+1", "HSE06": "+1", "DD-PBE0": "+1"}, "its_mean_energy_of_solution_eV": {"from_its_crystal": {"r²SCAN": 0.44, "r²SCAN+rVV10": 0.29, "PBEsol": 0.6}, "from_the_free_atom": {"r²SCAN": -1.96, "r²SCAN+rVV10": -2.35, "PBEsol": -2.12, "HSE06": -2.03, "DD-PBE0": -2.33}}, "references'_moments_μB": {"the_free_atom": 1.0}, "mean_charge_levels_over_the_valence_edge_eV": {"r²SCAN": {"+3/+1": 0.1, "+1/0": 4.88}, "r²SCAN+rVV10": {"+3/+1": 0.12, "+1/0": 4.86}, "PBEsol": {"+3/+1": -0.17, "+1/0": 4.7}, "HSE06": {"+3/+1": 0.87, "+1/0": 5.8}, "DD-PBE0": {"+3/+1": 2.78, "+1/0": 7.65}}, "methods_agree_on": {"the_stablest_charge": true, "the_sign_from_its_crystal": true, "the_sign_from_the_free_atom": true}, "by_charge": {"0": {"mean_from_its_crystal_eV": {"r²SCAN": 2.12, "r²SCAN+rVV10": 2.02, "PBEsol": 2.47}, "mean_from_the_free_atom_eV": {"r²SCAN": -0.27, "r²SCAN+rVV10": -0.63, "PBEsol": -0.25, "HSE06": 0.01, "DD-PBE0": 0.03}, "r²SCAN_lowest_sites": {"cell 1": {"from_its_crystal_eV": 2.21, "film's_bonds_changed": "none", "neighbours_Å": "none (the nearest is O at 2.87)", "guest's_Bader_charge_e": 0.17, "cell's_moment_μB": 1.0, "guest's_Hirshfeld_moment_μB": 0.67, "highest_filled_level": {"over_the_film's_valence_edge_eV": 5.69, "share_on_the_guest": 0.64}, "lowest_empty_level": {"over_the_film's_valence_edge_eV": 6.38, "share_on_the_guest": 0.56}, "atoms_within_3.6_Å_of_the_guest_xyz": "O 2.40 1.55 -0.27; O -2.62 -1.04 -1.05; O 2.18 1.06 2.20; O 1.72 0.98 -2.86; O -2.52 0.52 2.41; O -3.30 1.27 0.05"}, "cell 2": {"from_its_crystal_eV": 2.16, "film's_bonds_changed": "none", "neighbours_Å": "none (the nearest is O at 3.10)", "guest's_Bader_charge_e": 0.15, "cell's_moment_μB": 1.0, "guest's_Hirshfeld_moment_μB": 0.7, "highest_filled_level": {"over_the_film's_valence_edge_eV": 5.42, "share_on_the_guest": 0.67}, "lowest_empty_level": {"over_the_film's_valence_edge_eV": 6.09, "share_on_the_guest": 0.62}, "atoms_within_3.6_Å_of_the_guest_xyz": "O 0.83 -0.93 -2.84; O -0.88 3.37 0.27; O -0.84 -2.90 -1.87; O -3.00 1.92 0.11"}, "cell 3": {"from_its_crystal_eV": 2.05, "film's_bonds_changed": "none", "neighbours_Å": "none (the nearest is O at 3.07)", "guest's_Bader_charge_e": 0.17, "cell's_moment_μB": 1.0, "guest's_Hirshfeld_moment_μB": 0.67, "highest_filled_level": {"over_the_film's_valence_edge_eV": 5.44, "share_on_the_guest": 0.64}, "lowest_empty_level": {"over_the_film's_valence_edge_eV": 6.42, "share_on_the_guest": 0.5}, "atoms_within_3.6_Å_of_the_guest_xyz": "O 2.51 1.37 -1.13; O -1.22 0.35 -2.90; O -1.86 -0.81 2.61; O -3.27 0.25 0.72; O 1.23 -1.14 2.97"}, "cell 4": {"from_its_crystal_eV": 2.07, "film's_bonds_changed": "none", "neighbours_Å": "none (the nearest is O at 3.19)", "guest's_Bader_charge_e": 0.13, "cell's_moment_μB": 1.0, "guest's_Hirshfeld_moment_μB": 0.74, "highest_filled_level": {"over_the_film's_valence_edge_eV": 5.44, "share_on_the_guest": 0.7}, "lowest_empty_level": {"over_the_film's_valence_edge_eV": 6.28, "share_on_the_guest": 0.59}, "atoms_within_3.6_Å_of_the_guest_xyz": "O 2.44 -1.86 0.89; O -2.95 0.96 -0.76; O -0.57 1.48 2.96; O 0.88 -3.11 -1.21"}}}, "+1": {"mean_from_its_crystal_eV": {"r²SCAN": 0.44, "r²SCAN+rVV10": 0.29, "PBEsol": 0.6}, "mean_from_the_free_atom_eV": {"r²SCAN": -1.96, "r²SCAN+rVV10": -2.35, "PBEsol": -2.12, "HSE06": -2.03, "DD-PBE0": -2.33}, "r²SCAN_lowest_sites": {"cell 1": {"from_its_crystal_eV": 0.45, "charge_correction_in_that_eV": 0.43, "film's_bonds_changed": "none", "neighbours_Å": "none (the nearest is O at 2.79)", "guest's_Bader_charge_e": 0.93, "cell's_moment_μB": 0, "lowest_empty_level": {"over_the_film's_valence_edge_eV": 4.63, "share_on_the_guest": 0.64}, "atoms_within_3.6_Å_of_the_guest_xyz": "O -2.16 -1.75 0.16; O -1.85 -0.46 -2.07; O -1.80 1.36 1.90; O 2.70 -1.84 -0.11; O 3.21 0.56 0.63; O 0.67 1.57 3.02; Si -2.79 -1.58 -1.33; Si -0.65 2.35 2.50; O -0.18 3.33 1.27"}, "cell 2": {"from_its_crystal_eV": 0.51, "charge_correction_in_that_eV": 0.42, "film's_bonds_changed": "none", "neighbours_Å": "none (the nearest is O at 2.78)", "guest's_Bader_charge_e": 0.92, "cell's_moment_μB": 0, "highest_filled_level": {"over_the_film's_valence_edge_eV": -0.32, "share_on_the_guest": 0.57}, "lowest_empty_level": {"over_the_film's_valence_edge_eV": 5.13, "share_on_the_guest": 0.51}, "atoms_within_3.6_Å_of_the_guest_xyz": "O -2.11 -1.64 0.75; O 1.64 -1.59 -1.74; O 1.21 2.57 -0.80; O 2.17 -0.06 2.07; O -0.81 -1.68 -2.45; O -2.87 1.12 -0.59; O -1.41 0.82 -2.78; O 1.79 -2.49 1.63; O -2.24 0.38 2.64; Si -2.28 1.89 -1.92; Si 2.94 -1.37 1.49"}, "cell 3": {"from_its_crystal_eV": 0.37, "charge_correction_in_that_eV": 0.41, "film's_bonds_changed": "none", "neighbours_Å": "none (the nearest is O at 2.81)", "guest's_Bader_charge_e": 0.92, "cell's_moment_μB": 0, "highest_filled_level": {"over_the_film's_valence_edge_eV": -0.56, "share_on_the_guest": 0.57}, "lowest_empty_level": {"over_the_film's_valence_edge_eV": 4.98, "share_on_the_guest": 0.54}, "atoms_within_3.6_Å_of_the_guest_xyz": "O 0.16 -2.02 -1.95; O 2.08 -1.97 0.44; O -2.09 -1.90 -0.65; O -1.26 -1.15 2.56; O -1.41 0.94 -2.70; O -2.07 1.27 2.15; O -1.22 3.04 0.25; O -0.14 -3.14 1.43; Si -1.37 -2.61 -1.91"}, "cell 4": {"from_its_crystal_eV": 0.41, "charge_correction_in_that_eV": 0.41, "film's_bonds_changed": "none", "neighbours_Å": "O 2.67", "guest's_Bader_charge_e": 0.92, "cell's_moment_μB": 0, "highest_filled_level": {"over_the_film's_valence_edge_eV": -0.62, "share_on_the_guest": 0.54}, "lowest_empty_level": {"over_the_film's_valence_edge_eV": 4.77, "share_on_the_guest": 0.61}, "atoms_within_3.6_Å_of_the_guest_xyz": "O -1.35 1.79 1.46; O -2.31 1.35 -0.81; O -0.59 -1.95 2.24; O 2.25 1.32 1.55; O 2.25 -2.37 -0.66; Si -2.52 2.32 0.47"}}}, "+2": {"mean_from_its_crystal_eV": {"r²SCAN": 3.62, "r²SCAN+rVV10": 3.39, "PBEsol": 3.76}, "mean_from_the_free_atom_eV": {"r²SCAN": 1.23, "r²SCAN+rVV10": 0.74, "PBEsol": 1.04, "HSE06": 1.05, "DD-PBE0": 0.32}, "r²SCAN_lowest_sites": {"cell 1": {"from_its_crystal_eV": 3.77, "charge_correction_in_that_eV": 1.64, "film's_bonds_changed": "none", "neighbours_Å": "O 2.30, O 2.32, O 2.50, O 2.56, O 2.63", "guest's_Bader_charge_e": 1.5, "cell's_moment_μB": 1.0, "guest's_Hirshfeld_moment_μB": 0.65, "highest_filled_level": {"over_the_film's_valence_edge_eV": -1.28, "share_on_the_guest": 0.55}, "lowest_empty_level": {"over_the_film's_valence_edge_eV": 0.04, "share_on_the_guest": 0.6}, "atoms_within_3.6_Å_of_the_guest_xyz": "O -0.73 1.94 0.99; O 1.23 1.90 -0.52; O 1.47 0.05 2.02; O -1.64 0.92 -1.73; O 0.53 0.04 -2.58; Si 0.43 3.01 0.42; O 2.76 -0.01 -1.48; O -2.98 -0.96 -0.42; Si 2.84 1.47 -0.82; Si -0.66 1.03 -3.08; Si -3.11 0.53 -1.04; Si 2.00 -0.64 -2.79; O -3.22 1.45 0.29; Si -2.35 2.32 1.34"}, "cell 2": {"from_its_crystal_eV": 3.47, "charge_correction_in_that_eV": 1.56, "film's_bonds_changed": {"broken": {"Si–O": 1}, "made": {"Si–O": 1}}, "neighbours_Å": "O 2.02, O 2.35, O 2.51, O 2.57", "guest's_Bader_charge_e": 1.47, "cell's_moment_μB": 1.0, "guest's_Hirshfeld_moment_μB": 0.6, "highest_filled_level": {"over_the_film's_valence_edge_eV": -0.13, "share_on_the_guest": 0.54}, "lowest_empty_level": {"over_the_film's_valence_edge_eV": 1.23, "share_on_the_guest": 0.55}, "atoms_within_3.6_Å_of_the_guest_xyz": "O 0.16 -1.67 1.14; O 1.75 -0.22 -1.55; O -0.26 2.40 0.67; O 1.39 0.94 1.95; O -0.06 -2.00 -1.85; Si 0.89 -1.02 -2.75; Si 0.39 2.24 2.19; Si -0.24 -2.12 2.60; O -0.09 -0.03 -3.50; O -2.79 -2.24 -0.26"}, "cell 3": {"from_its_crystal_eV": 3.67, "charge_correction_in_that_eV": 1.66, "film's_bonds_changed": "none", "neighbours_Å": "O 2.25, O 2.33, O 2.33, O 2.52", "guest's_Bader_charge_e": 1.5, "cell's_moment_μB": 1.0, "guest's_Hirshfeld_moment_μB": 0.63, "highest_filled_level": {"over_the_film's_valence_edge_eV": -1.14, "share_on_the_guest": 0.56}, "lowest_empty_level": {"over_the_film's_valence_edge_eV": 0.16, "share_on_the_guest": 0.58}, "atoms_within_3.6_Å_of_the_guest_xyz": "O -2.01 -0.83 0.59; O 0.53 2.21 0.49; O -0.78 0.94 -1.98; O 1.66 0.48 1.84; Si 1.85 2.06 1.50; Si 0.51 1.73 -2.73; O -1.15 -0.09 3.06; O 1.76 0.72 -2.69; Si -2.41 -0.69 2.25; O -2.84 -0.52 -1.89; Si -3.18 -1.33 -0.58"}, "cell 4": {"from_its_crystal_eV": 3.58, "charge_correction_in_that_eV": 1.61, "film's_bonds_changed": "none", "neighbours_Å": "O 2.24, O 2.26, O 2.34, O 2.59", "guest's_Bader_charge_e": 1.51, "cell's_moment_μB": 1.0, "guest's_Hirshfeld_moment_μB": 0.62, "highest_filled_level": {"over_the_film's_valence_edge_eV": -0.93, "share_on_the_guest": 0.54}, "lowest_empty_level": {"over_the_film's_valence_edge_eV": 0.37, "share_on_the_guest": 0.57}, "atoms_within_3.6_Å_of_the_guest_xyz": "O -0.26 -1.04 1.97; O -1.69 -1.04 -1.08; O -0.95 1.71 1.28; O -0.84 1.01 -2.23; O 1.48 2.54 0.98; Si 0.37 2.30 2.10; Si -2.05 -0.12 -2.44; O 1.77 1.42 -2.35; O 0.91 1.04 2.98; O -3.12 1.01 0.23; O 3.39 0.02 0.07; Si 0.34 2.11 -2.65; Si 0.29 -0.37 3.43; O 2.47 -2.15 1.16; O -1.95 -2.74 0.92; Si -0.93 -2.58 2.14; Si -2.39 -2.51 -0.60; Si -2.57 2.17 1.20"}}}, "+3": {"mean_from_its_crystal_eV": {"r²SCAN": 6.62, "r²SCAN+rVV10": 6.32, "PBEsol": 6.61}, "mean_from_the_free_atom_eV": {"r²SCAN": 4.23, "r²SCAN+rVV10": 3.68, "PBEsol": 3.88, "HSE06": 3.73, "DD-PBE0": 2.68}, "r²SCAN_lowest_sites": {"cell 1": {"from_its_crystal_eV": 6.63, "charge_correction_in_that_eV": 3.36, "film's_bonds_changed": {"broken": {"Si–O": 1}, "made": {"Si–O": 1}}, "neighbours_Å": "O 1.98, O 2.21, O 2.26, O 2.26, O 2.52, O 2.57", "guest's_Bader_charge_e": 2.09, "cell's_moment_μB": 0, "lowest_empty_level": {"over_the_film's_valence_edge_eV": 0.33, "share_on_the_guest": 0.49}, "atoms_within_3.6_Å_of_the_guest_xyz": "O -0.47 -1.77 -0.75; O 2.18 -0.38 -0.07; O -0.08 1.16 -1.93; O 0.87 -0.61 1.99; O -1.57 -0.58 1.89; O 0.27 2.56 0.04; Si 2.40 -1.01 1.47; Si -0.46 2.71 -1.44; Si -0.42 -0.72 3.08; O 2.07 -0.17 -2.59; Si 0.79 0.51 -3.29; Si 3.17 0.00 -1.41; O -3.29 -1.27 0.12; Si -0.63 -3.22 -1.35; O -2.54 -0.85 -2.33"}, "cell 2": {"from_its_crystal_eV": 6.23, "charge_correction_in_that_eV": 3.48, "film's_bonds_changed": {"broken": {"Si–O": 1}, "made": {"Si–O": 1}}, "neighbours_Å": "O 1.95, O 2.09, O 2.17, O 2.23", "guest's_Bader_charge_e": 2.04, "cell's_moment_μB": 0, "lowest_empty_level": {"over_the_film's_valence_edge_eV": 0.68, "share_on_the_guest": 0.46}, "atoms_within_3.6_Å_of_the_guest_xyz": "O -0.64 -1.62 0.88; O 1.15 -0.12 -1.74; O 0.84 0.85 1.80; O -0.76 2.07 0.37; O -0.69 -1.90 -1.98; Si -0.21 2.15 2.00; Si 0.25 -0.98 -2.95; Si 2.88 -0.13 -1.56; Si -0.91 -2.16 2.36; O 3.16 -1.22 -0.43; O 1.10 -3.31 -0.76"}, "cell 3": {"from_its_crystal_eV": 7.09, "charge_correction_in_that_eV": 3.62, "film's_bonds_changed": "none", "neighbours_Å": "O 2.06, O 2.12, O 2.16, O 2.20, O 2.35", "guest's_Bader_charge_e": 2.03, "cell's_moment_μB": 0, "lowest_empty_level": {"over_the_film's_valence_edge_eV": 0.77, "share_on_the_guest": 0.42}, "atoms_within_3.6_Å_of_the_guest_xyz": "O -0.77 1.69 0.89; O -1.19 -1.15 -1.31; O 0.66 -1.37 1.54; O 2.01 0.85 -0.25; O 1.20 -0.96 -1.77; O -2.76 0.49 -0.26; Si 2.62 -0.50 -1.04; Si -0.14 -1.44 -2.61; Si -2.51 1.50 0.99; O -0.49 1.86 -2.47; Si -2.87 -0.93 -1.11; O -1.77 -2.07 1.74; Si 1.81 -2.52 0.95; O 2.87 -1.58 0.14; Si -0.54 -1.81 2.72; Si 0.26 2.81 1.75; Si 2.34 2.53 -0.41; O 1.01 -3.35 -0.16; O 1.55 3.12 0.84"}, "cell 4": {"from_its_crystal_eV": 6.54, "charge_correction_in_that_eV": 3.23, "film's_bonds_changed": {"broken": {"Si–O": 2}, "made": {"Si–O": 2}}, "neighbours_Å": "O 1.97, O 2.16, O 2.21, O 2.26, O 2.48", "guest's_Bader_charge_e": 1.99, "cell's_moment_μB": 0, "lowest_empty_level": {"over_the_film's_valence_edge_eV": 1.07, "share_on_the_guest": 0.42}, "atoms_within_3.6_Å_of_the_guest_xyz": "O 0.80 1.78 0.23; O -1.85 -1.04 -0.40; O 0.51 -0.87 1.96; O 1.04 -0.55 -1.93; O 2.32 -0.86 0.18; Si 2.10 -1.44 1.73; Si 0.55 2.59 1.63; Si 2.59 -0.99 -1.45; Si -1.53 -2.20 -1.63; Si -0.03 0.18 3.22; O -0.39 -3.07 -0.91; Si 0.09 -0.30 -3.30; O -0.30 1.27 -3.07; O 0.74 1.54 2.88; O -1.10 -1.32 -2.92; O -1.59 0.48 2.96; O -0.98 3.12 1.49"}}}}, "run_times": ["the guest's starting places, by geometry alone, 4 runs: 7 to 8 s each on 4 vCPUs (AMD EPYC).", "relaxations with a learned potential, and not DFT, 32 runs (109 atoms): 5 to 26 s each on one shared H100.", "relaxations at each charge, in r²SCAN at the searches' cutoff, in our DFT code, 4 runs (109 atoms): 1,205 to 2,141 s each on 8 vCPUs (AMD EPYC).", "single points in r²SCAN, then r²SCAN+rVV10, then PBEsol, with the search for lower states, in our DFT code, 20 runs (108 to 109 atoms): 39 to 284 s each on 8 vCPUs (AMD EPYC).", "single points in HSE06, then DD-PBE0, with the search for lower states, in our DFT code, 20 runs (108 to 109 atoms): 13 to 29 s each on one H200.", "relaxations of the film with the guest taken out, in r²SCAN at the searches' cutoff, in our DFT code, 4 runs (108 atoms): 254 to 379 s each on 4 vCPUs (AMD EPYC, Intel Xeon).", "single points in r²SCAN, with the search for lower states, in our DFT code (108 atoms): 62 s on 8 vCPUs (AMD EPYC).", "the free atom in r²SCAN, in our DFT code (1 atoms): 252 s on 8 vCPUs (AMD EPYC).", "the free atom in r²SCAN+rVV10, in our DFT code (1 atoms): 210 s on 8 vCPUs (AMD EPYC).", "the free atom in PBEsol, in our DFT code (1 atoms): 164 s on 8 vCPUs (AMD EPYC).", "the free atom in HSE06, in our DFT code (1 atoms): 143 s on 8 vCPUs (AMD EPYC).", "the free atom in DD-PBE0, in our DFT code (1 atoms): 186 s on 8 vCPUs (AMD EPYC).", "the guest's own crystal, relaxed in r²SCAN, in our DFT code (1 atoms): 46 s on 8 vCPUs (AMD EPYC).", "the guest's own crystal, relaxed in r²SCAN+rVV10, in our DFT code (1 atoms): 32 s on 8 vCPUs (AMD EPYC).", "the guest's own crystal, relaxed in PBEsol, in our DFT code (1 atoms): 26 s on 8 vCPUs (AMD EPYC)."]}